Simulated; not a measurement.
{"formula": "LaIr2Si2", "space_group": "P4/nmm", "property": "vacancy", "of": {"defect": "Si vacancy", "site": ["Si", "2b", 0.75, 0.25, 0.5], "charge": 0}, "method": {"name": "r²SCAN supercell, relaxed in a fixed cell", "program": "dft", "known_error": "In 25 pure metals the vacancy's energy was 0.3 eV from the measured one on average and up to 1.1 eV off; no alloy or metallic compound was checked, and of magnetic compounds only two oxides, whose O vacancies were 0.3 and 0.9 eV too high."}, "notes": ["It is in a supercell of 50 atoms that repeats every 9.4 Å.", "In the compound the chemical potential of Si is at most its element's, and wherever it is lower, the vacancy costs less by as much.", "An element's sites are numbered in the order in which the structure lists them.", "The values leave out spin–orbit coupling.", "The remaining notes are on the crystal's structure and ground state.", "A real form can lie above another if it is made at high pressure or temperature. DFT can also misrank two forms, as r²SCAN puts rutile above anatase, and hcp Co above bcc."], "values": {"formation_energy_with_its_atom_put_in_its_element_eV": 2.27, "the_same_with_no_atom_moved_eV": 2.37, "element_as": "Si (space group Fd-3m)", "change_of_net_moment_muB": 0.0}, "structure": {"origin_choice": 2, "cell": {"a": 4.202, "c": 9.97}, "sites": [["La", "2c", 0.25, 0.25, 0.2565], ["Ir", "2a", 0.75, 0.25, 0], ["Ir", "2c", 0.25, 0.25, 0.6263], ["Si", "2b", 0.75, 0.25, 0.5], ["Si", "2c", 0.25, 0.25, 0.873]], "relaxed_in": "r²SCAN", "starting_structure": "a calculated one from the Materials Project"}, "ground_state": {"method": "r²SCAN", "program": "dft", "energy_above_hull_meV_per_atom": 22, "magnetic_order": "none"}, "notes_on_the_results": {"notes": ["Of the sites that DFT relaxed, the cheapest is Si1.", "Relaxing moves the nearest atoms: 4 Ir by 0.01 Å outwards on average.", "A learned potential (PET-OMat) gave DFT its first guess, and found no other low minimum by pushing the atoms around this vacancy. A further site was relaxed only with that potential, which puts Si2 higher, though it can misrank them.", "The remaining notes are on the crystal's structure and ground state.", "The crystal lies 22 meV per atom above another structure of this formula, a measured one (COD 1539359) in space group I4/mmm."]}, "run_times": {"this_property": ["The learned potential PET-OMat, relaxations of a supercell with a vacancy (49 atoms, 2 defect positions): 31 s on 16 vCPUs (AMD EPYC).", "r²SCAN relaxation in a fixed cell, 2 runs (18 k-points): 38 s (50 atoms, 4 steps) and 47 s (49 atoms, 5 steps) on 16 vCPUs (AMD EPYC).", "r²SCAN single point, 4 runs (49 atoms): from 29 s (18 k-points) to 4.8 min (180 k-points) on 16 vCPUs (AMD EPYC), summing to 7.2 min.", "r²SCAN single point, 2 runs (10 atoms): 14 s (90 k-points) and 64 s (900 k-points) on 4 vCPUs (AMD EPYC).", "Together these used 2.5 vCPU-hours.", "Its runs, timed or not, include those on the perfect crystal, but not any shared ones behind its element's energy."]}}